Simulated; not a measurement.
{"formula": "Ba2BiTaS6", "space_group": "C2/m", "property": "spin–orbit splittings at the band edges", "method": {"name": "r²SCAN with spin–orbit coupling", "program": "dft", "known_error": "In our tests on 11 semiconductors with no atom heavier than tellurium, r²SCAN's split-off energies were typically 5% under the measured ones (in Carrier and Wei, arXiv:cond-mat/0403409), while its gaps are usually too narrow, and its spin splittings have had only one test against measurement (Sakano et al., arXiv:1205.3005)."}, "notes": ["The bands, and so the gap, were made self-consistent with spin–orbit coupling, with no atom moved.", "The crystal has an inversion, which with time reversal keeps every level twofold, so no band's spins are split.", "Coordinates of k are in the reciprocal axes of the conventional cell.", "The remaining notes are on the crystal's structure and ground state.", "Without spin–orbit coupling, the gap in r²SCAN+rVV10 of a compound of Pb, Bi or Po can be far wider than the real one, as it is in PbTe and Bi₂Te₃.", "With spin–orbit coupling a gap in r²SCAN+rVV10 is usually too narrow, so it needn't be nearer the real one than the gap without."], "values": {"r²SCAN_gap_without_the_coupling_eV": 1.16, "r²SCAN_gap_with_the_coupling_eV": 0.87, "valence_top_at": "near k = (0.35, 0.31, −0.06)", "conduction_bottom_at": "zone-boundary point k = (1, 0, −0.5)", "valence_spin_splitting_meV": 0, "valence_spin_splitting_coefficient_α_eV_Å": 0, "conduction_spin_splitting_meV": 0, "conduction_spin_splitting_coefficient_α_eV_Å": 0}, "structure": {"cell": {"a": 12.243, "b": 7.054, "c": 7.321, "beta": 125.02}, "sites": [["Ba", "4i", 0.2472, 0, 0.7376], ["Bi", "2a", 0, 0, 0], ["Ta", "2d", 0, 0.5, 0.5], ["S", "4i", 0.2672, 0, 0.1805], ["S", "8j", 0.0498, 0.2592, 0.3184]], "relaxed_in": "r²SCAN+rVV10", "starting_structure": "a calculated one from the Open Quantum Materials Database"}, "ground_state": {"method": "r²SCAN+rVV10", "program": "dft", "energy_above_hull_meV_per_atom": 82, "magnetic_order": "none"}, "notes_on_the_results": {"notes": ["Without the coupling, neither edge is a threefold level that lies clear of the other bands, so no split-off energy is given."]}, "run_times": {"this_property": ["r²SCAN single point, 2 runs (10 atoms): 12 s (48 k-points) and 20 s (144 k-points) on 4 vCPUs (AMD EPYC).", "r²SCAN single point with band energies, 2 runs (10 atoms, 48 k-points): 8 s (bands at 78 k-points) and 9 s (bands at 79 k-points) on 16 vCPUs (AMD EPYC).", "r²SCAN single point with band energies, 2 runs (10 atoms, 48 k-points): 11 s (bands at 30 k-points) and 12 s (bands at 15 k-points) on 4 vCPUs (AMD EPYC).", "r²SCAN+SOC single point with band energies (10 atoms, 48 k-points, with a search for the band edges over many further k-points): 12 s on 16 vCPUs (AMD EPYC).", "Together these used 11 vCPU-minutes."]}}